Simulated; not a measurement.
{"formula": "SmRuSi", "space_group": "P4/nmm", "property": "shifts of the vibrations at Γ with pressure", "method": {"name": "harmonic modes at Γ, from force constants by perturbation theory in r²SCAN, in cells with 2% less and more volume, with the shape and atoms relaxed", "program": "Our DFT code, with our own scripts for the modes and their slopes", "known_error": "In our only test on a metal, Sb, the slope was nearly twice the measured one, while in 14 insulators without moments, half of 62 measured slopes, all under 10 cm⁻¹ per GPa, were met within 0.4."}, "notes": ["A Grüneisen parameter is −d ln ν/d ln V, and a slope is that times the frequency over the bulk modulus, both at zero pressure and 0 K.", "In our tests, two codes' Grüneisen parameters differed by up to 0.15 for lines above 170 cm⁻¹, and mostly by up to 0.4 for those from 90 to 150, and none under 90 was compared. For a line near 90 cm⁻¹ that pressure softens fast, they were −5.9 and −4.4.", "In our tests on 20 non-magnetic metals in r²SCAN, 1.5 times the k-points along each axis changed the highest line's Grüneisen parameter by 3% or less in 18, and by 10 and 14% in the other two.", "The k-points can move a metal's low modes far: in our tests a denser mesh raised one by half in one metal, and made a large imaginary one real in another.", "Our tests of these vibrations against measurement had no crystal with a partly filled 4f shell in the core.", "The remaining notes are on the crystal's structure and ground state.", "Sm is calculated as trivalent, with its 4f electrons held in the core, so their moment and levels are left out. Its PAW file is pslibrary's, regenerated with an added f projector that was set by agreement with VASP."], "caution": "Some of these results are doubtful; see the notes after them.", "values": {"highest_mode_slope_cm-1_per_GPa": 3.1, "highest_mode_gruneisen_parameter": 0.82, "least_gruneisen_parameter_of_modes_from_50_cm-1": 0.35, "modes": [{"frequency_cm-1": 102, "symmetry": "Eg", "allowed_in": "Raman", "gruneisen_parameter": 1.4, "slope_cm-1_per_GPa": 1.5, "kinetic_energy_and_motion": "Sm 99%"}, {"frequency_cm-1": 124, "symmetry": "Eu", "allowed_in": "infrared", "gruneisen_parameter": 0.8, "slope_cm-1_per_GPa": 1.1, "kinetic_energy_and_motion": "Ru 51%, Sm 45%"}, {"frequency_cm-1": 126, "symmetry": "A1g", "allowed_in": "Raman", "gruneisen_parameter": 1.6, "slope_cm-1_per_GPa": 2.2, "kinetic_energy_and_motion": "Sm 99%"}, {"frequency_cm-1": 147, "symmetry": "A2u", "allowed_in": "infrared", "gruneisen_parameter": 1.4, "slope_cm-1_per_GPa": 2.3, "kinetic_energy_and_motion": "Ru 48%, Sm 46%"}, {"frequency_cm-1": 176, "symmetry": "B1g", "allowed_in": "Raman", "gruneisen_parameter": 0.75, "slope_cm-1_per_GPa": 1.5, "kinetic_energy_and_motion": "Ru 100%"}, {"frequency_cm-1": 208, "symmetry": "Eg", "allowed_in": "Raman", "gruneisen_parameter": 0.35, "slope_cm-1_per_GPa": 0.8, "kinetic_energy_and_motion": "Ru 76%, Si 24%"}, {"frequency_cm-1": 304, "symmetry": "A2u", "allowed_in": "infrared", "gruneisen_parameter": 0.88, "slope_cm-1_per_GPa": 3.0, "kinetic_energy_and_motion": "Si 83%, Ru 16%; stretches Ru–Si"}, {"frequency_cm-1": 340, "symmetry": "A1g", "allowed_in": "Raman", "gruneisen_parameter": 1.0, "slope_cm-1_per_GPa": 3.7, "kinetic_energy_and_motion": "Si 99%; stretches Ru–Si"}, {"frequency_cm-1": 342, "symmetry": "Eu", "allowed_in": "infrared", "gruneisen_parameter": 0.83, "slope_cm-1_per_GPa": 3.1, "kinetic_energy_and_motion": "Si 86%; stretches Ru–Si"}, {"frequency_cm-1": 348, "symmetry": "Eg", "allowed_in": "Raman", "gruneisen_parameter": 0.82, "slope_cm-1_per_GPa": 3.1, "kinetic_energy_and_motion": "Si 75%, Ru 24%; stretches Ru–Si"}], "bulk_modulus_GPa": 91, "percent_change_of_axes_for_1_percent_of_volume": {"a": 0.19, "c": 0.62}}, "structure": {"origin_choice": 2, "cell": {"a": 4.217, "c": 6.736}, "sites": [["Sm", "2c", 0.25, 0.25, 0.3189], ["Ru", "2a", 0.75, 0.25, 0], ["Si", "2c", 0.25, 0.25, 0.8216]], "relaxed_in": "r²SCAN", "starting_structure": "a measured one from the Crystallography Open Database"}, "ground_state": {"method": "r²SCAN", "program": "our DFT code", "energy_above_hull_meV_per_atom": 0, "magnetic_order_without_4f_moments": "none"}, "notes_on_the_results": {"notes": ["If it's really a metal, free electrons largely hide the infrared lines.", "A separate calculation of its harmonic spectrum, by frozen waves, found no imaginary mode at its own wavevectors.", "The remaining notes are on the crystal's structure and ground state.", "Learned potentials relaxed some other structures of this formula and put them higher, and DFT didn't calculate them, so one may still be lower."]}, "run_times": {"this_property": ["Our DFT code, r²SCAN relaxation in a fixed cell, 7 runs (6 atoms, 720 k-points): from 7 s to 17 s (both of those: 3 steps) on 16 vCPUs, summing to 64 s.", "Our DFT code, r²SCAN DFPT Γ-point phonons with their ground state, 3 runs (6 atoms, 720 k-points): 2.5 to 3.0 min each on 16 vCPUs (Intel Xeon), summing to 8.5 min.", "Together these used 2.5 vCPU-hours."]}}